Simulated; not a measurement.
{"material": "amorphous Er₀.₇Hf₀.₃O₁.₆₅ on 3C-SiC", "family": "amorphous insulators on silicon, germanium and other cubic channels", "design": {"channel": "3C-SiC", "host": "Er", "guest": "Hf", "share": 0.3, "nitrogen": 0}, "what": "one cell of amorphous Er₀.₇Hf₀.₃O₁.₆₅", "formula": "Er26Hf11O61", "method": "Quenched from the melt with the learned potential PET-MAD, which also gave the vibrations, and relaxed with its cell in r²SCAN (our DFT code). The gap with vibrations is from one snapshot, so its difference from the gap at rest is noisy. A gap is at Γ. It passes over one filled level for every 20 anions, and up to as many empty ones that are spread over fewer than ten atoms. The optical permittivity is from r²SCAN in VASP.", "check_against_measurements": {"summary": "This method failed its check, against internal photoemission from one group on 12 channels and photoemission from seven groups on silicon. Between channels, a change in the insulator's conduction edge over the channel's valence edge was 0.68 eV off (root mean square), where 0.5 was allowed and predicting no change gives 0.70. A change of insulator was 0.69 eV off for electrons, against 0.64, and 0.87 for holes, against 0.92. Without silica, both were about twice as far off as predicting no change. Against internal photoemission, the conduction edges of insulators other than silica lay 0.5 eV too low on silicon, on average, and 0.5 eV too high on germanium. Barriers for holes were 0.7 eV too high on average, and Al₂O₃'s and HfO₂'s on silicon 0.9 to 2.3 eV too high. Nine of the alloy channels weren't compared, SiGe among them. The channel's gap, which the barrier for electrons subtracts, is unchecked, as are the density, the permittivity and the bonds.", "properties": {}}, "known_limit": "Where our DFT code holds a lanthanide's 4f shell in the core, it uses pslibrary's PAW files with an added f projector. That projector was set by agreement with VASP, so a repeat in VASP isn't wholly independent.", "caveats": ["The learned potential treated Er as Y. DFT has Er with its 4f shell in the core, so the edges leave out any 4f levels.", "By our own rule, a cell is partly crystallised if its cations' strongest Bragg peak is over half a perfect crystal's. Glassy ones have 0.15 to 0.4 of it, and some lie between.", "The hybrid's gaps of these glasses can miss those of real films by about 2 eV either way. Silica's is 9.9 eV against a measured 8.9 (Afanas'ev and Stesmans, 2000)."], "quench_ps": 13.8, "partly_crystallised": false, "density_g_cm3": 9.093, "optical_permittivity_zz": 3.989, "gap_ev": {"r2scan": 4.511, "hse06": 5.5, "dielectric_dependent_pbe0": 6.245, "dielectric_dependent_pbe0_with_vibrations": 6.041}, "cations": {"Er": {"anions_around": 6.615, "median_bond_angstrom": 2.28}, "Hf": {"anions_around": 6.0, "median_bond_angstrom": 2.076}}, "largest_force_left_ev_angstrom": 0.028, "structure_from_learned_potential": {"lattice_angstrom": [[11.098, 0.0, 0.0], [0.0, 11.098, 0.0], [0.0, 0.0, 11.098]], "sites_fractional": [["O", 0.3685, 0.848, 0.6519], ["Hf", 0.2003, 0.8461, 0.0047], ["O", 0.83, 0.2557, 0.8251], ["O", 0.3993, 0.9065, 0.0076], ["Er", 0.2895, 0.3967, 0.9059], ["Hf", 0.0582, 0.041, 0.2113], ["O", 0.023, 0.358, 0.3099], ["Er", 0.8487, 0.6346, 0.6662], ["O", 0.0275, 0.613, 0.2338], ["O", 0.3601, 0.5928, 0.5548], ["Er", 0.6653, 0.1305, 0.8922], ["O", 0.4231, 0.5282, 0.86], ["O", 0.5071, 0.4126, 0.5998], ["O", 0.5816, 0.7015, 0.0745], ["O", 0.0291, 0.5714, 0.5763], ["Er", 0.3385, 0.0896, 0.3955], ["Er", 0.91, 0.75, 0.1567], ["Er", 0.5225, 0.5785, 0.6954], ["O", 0.9659, 0.016, 0.0379], ["Er", 0.978, 0.2107, 0.956], ["O", 0.1345, 0.0651, 0.3715], ["O", 0.2279, 0.1155, 0.588], ["Hf", 0.3581, 0.4177, 0.4628], ["Er", 0.5133, 0.289, 0.2085], ["O", 0.685, 0.5757, 0.8145], ["O", 0.794, 0.7867, 0.7855], ["O", 0.1911, 0.772, 0.4714], ["O", 0.4298, 0.1026, 0.2073], ["O", 0.646, 0.4005, 0.102], ["Hf", 0.0675, 0.4345, 0.6891], ["Hf", 0.182, 0.375, 0.2062], ["O", 0.6417, 0.9432, 0.4967], ["Er", 0.6594, 0.3701, 0.4683], ["O", 0.2336, 0.0017, 0.872], ["O", 0.6175, 0.0228, 0.0554], ["O", 0.0455, 0.8263, 0.691], ["O", 0.9265, 0.4989, 0.7955], ["O", 0.0119, 0.0888, 0.7823], ["O", 0.45, 0.2319, 0.4803], ["Hf", 0.7045, 0.7191, 0.9344], ["Er", 0.0971, 0.238, 0.463], ["Er", 0.4176, 0.77, 0.4778], ["Er", 0.9416, 0.9063, 0.8455], ["O", 0.3855, 0.9058, 0.3441], ["O", 0.21, 0.3752, 0.5718], ["O", 0.5909, 0.2952, 0.8364], ["Hf", 0.7016, 0.7862, 0.4152], ["O", 0.5517, 0.7249, 0.3273], ["Er", 0.1922, 0.6911, 0.2896], ["Er", 0.7442, 0.415, 0.9168], ["O", 0.1189, 0.2992, 0.827], ["O", 0.7094, 0.2033, 0.5792], ["O", 0.7981, 0.8579, 0.0183], ["O", 0.5394, 0.7831, 0.8355], ["O", 0.9741, 0.297, 0.6054], ["O", 0.7146, 0.9248, 0.2695], ["O", 0.9229, 0.3848, 0.0326], ["Er", 0.0289, 0.8926, 0.4951], ["Er", 0.4148, 0.6752, 0.9786], ["O", 0.9201, 0.064, 0.523], ["O", 0.7904, 0.678, 0.2936], ["O", 0.6099, 0.7233, 0.5737], ["Er", 0.8359, 0.3082, 0.199], ["O", 0.0156, 0.8715, 0.2737], ["O", 0.1249, 0.2035, 0.1192], ["Hf", 0.8647, 0.165, 0.6718], ["O", 0.2676, 0.2804, 0.3435], ["Er", 0.6519, 0.8928, 0.6854], ["Hf", 0.785, 0.0138, 0.1189], ["O", 0.2742, 0.7239, 0.1122], ["O", 0.1753, 0.472, 0.0522], ["O", 0.7736, 0.4459, 0.315], ["O", 0.8629, 0.7758, 0.5052], ["O", 0.7815, 0.0222, 0.7676], ["Hf", 0.3983, 0.9106, 0.8167], ["O", 0.0402, 0.7639, 0.9816], ["Er", 0.1988, 0.7023, 0.6688], ["O", 0.7892, 0.1811, 0.0442], ["Er", 0.3123, 0.1199, 0.0509], ["O", 0.511, 0.4417, 0.3396], ["O", 0.2048, 0.9735, 0.1303], ["O", 0.6753, 0.227, 0.3109], ["O", 0.8206, 0.6118, 0.0227], ["O", 0.3468, 0.3139, 0.0898], ["Er", 0.4908, 0.2282, 0.6795], ["Er", 0.6383, 0.5664, 0.222], ["Hf", 0.1876, 0.14, 0.7553], ["Er", 0.0191, 0.5504, 0.9645], ["O", 0.5245, 0.0347, 0.7638], ["Er", 0.5067, 0.9051, 0.1863], ["O", 0.773, 0.5144, 0.5397], ["O", 0.1676, 0.5402, 0.8], ["O", 0.3415, 0.2145, 0.8254], ["O", 0.2612, 0.5086, 0.3178], ["Er", 0.7511, 0.0812, 0.4119], ["O", 0.2794, 0.7642, 0.858], ["Er", 0.9205, 0.5423, 0.3934], ["O", 0.8879, 0.1088, 0.2541]]}, "structure_after_r2scan": {"lattice_angstrom": [[11.05, -0.098, 0.089], [-0.098, 11.218, 0.149], [0.089, 0.149, 10.74]], "sites_fractional": [["O", 0.3661, 0.8458, 0.6535], ["Hf", 0.2003, 0.847, 0.0132], ["O", 0.8328, 0.2569, 0.8207], ["O", 0.401, 0.8942, 0.0139], ["Er", 0.2853, 0.4038, 0.9004], ["Hf", 0.0579, 0.0417, 0.2125], ["O", 0.0229, 0.3525, 0.3084], ["Er", 0.8432, 0.6331, 0.6631], ["O", 0.0242, 0.6119, 0.2365], ["O", 0.362, 0.5928, 0.5489], ["Er", 0.6692, 0.1326, 0.8881], ["O", 0.4187, 0.5365, 0.8585], ["O", 0.5018, 0.41, 0.6024], ["O", 0.5786, 0.6843, 0.0737], ["O", 0.0205, 0.572, 0.5661], ["Er", 0.341, 0.0944, 0.3972], ["Er", 0.911, 0.7482, 0.1587], ["Er", 0.5257, 0.5737, 0.6913], ["O", 0.967, 0.0171, 0.0332], ["Er", 0.9766, 0.2117, 0.9539], ["O", 0.137, 0.0627, 0.375], ["O", 0.2371, 0.1229, 0.5881], ["Hf", 0.3581, 0.4187, 0.4636], ["Er", 0.5148, 0.2906, 0.2052], ["O", 0.6856, 0.5744, 0.8127], ["O", 0.7987, 0.7849, 0.7827], ["O", 0.1924, 0.774, 0.4716], ["O", 0.4311, 0.1082, 0.1999], ["O", 0.6525, 0.3971, 0.1001], ["Hf", 0.0628, 0.4371, 0.6839], ["Hf", 0.1844, 0.3713, 0.2011], ["O", 0.6438, 0.943, 0.5003], ["Er", 0.6534, 0.3625, 0.4683], ["O", 0.2413, 0.0045, 0.8745], ["O", 0.6197, 0.0196, 0.0503], ["O", 0.052, 0.8319, 0.693], ["O", 0.9223, 0.5006, 0.7962], ["O", 0.0143, 0.0903, 0.7814], ["O", 0.4566, 0.2331, 0.4784], ["Hf", 0.7053, 0.7123, 0.9361], ["Er", 0.0987, 0.2351, 0.4615], ["Er", 0.4193, 0.7738, 0.4787], ["Er", 0.9417, 0.9058, 0.8467], ["O", 0.3957, 0.919, 0.3534], ["O", 0.2072, 0.3743, 0.572], ["O", 0.5945, 0.2959, 0.8341], ["Hf", 0.7006, 0.7872, 0.4151], ["O", 0.55, 0.7286, 0.3245], ["Er", 0.1896, 0.6744, 0.3014], ["Er", 0.7478, 0.4125, 0.9114], ["O", 0.1186, 0.3013, 0.8246], ["O", 0.7105, 0.1998, 0.5782], ["O", 0.7983, 0.8527, 0.0202], ["O", 0.5421, 0.7857, 0.839], ["O", 0.9699, 0.3025, 0.5952], ["O", 0.7143, 0.9257, 0.2709], ["O", 0.925, 0.3833, 0.0303], ["Er", 0.029, 0.8915, 0.4939], ["Er", 0.4092, 0.6752, 0.9854], ["O", 0.9243, 0.0647, 0.5192], ["O", 0.7894, 0.6717, 0.2992], ["O", 0.6062, 0.7266, 0.5781], ["Er", 0.8317, 0.3041, 0.197], ["O", 0.0048, 0.8754, 0.2746], ["O", 0.1269, 0.2039, 0.1117], ["Hf", 0.8679, 0.164, 0.6676], ["O", 0.2679, 0.2774, 0.344], ["Er", 0.6568, 0.8916, 0.6904], ["Hf", 0.7874, 0.0107, 0.1154], ["O", 0.2688, 0.7239, 0.1252], ["O", 0.1768, 0.4794, 0.0486], ["O", 0.7715, 0.4374, 0.3153], ["O", 0.8603, 0.7831, 0.5105], ["O", 0.7843, 0.0203, 0.7725], ["Hf", 0.4022, 0.9094, 0.8189], ["O", 0.0385, 0.7653, 0.985], ["Er", 0.2007, 0.7103, 0.6741], ["O", 0.7893, 0.18, 0.0415], ["Er", 0.3111, 0.1292, 0.0468], ["O", 0.5127, 0.4403, 0.3343], ["O", 0.2074, 0.9801, 0.1313], ["O", 0.671, 0.2232, 0.3099], ["O", 0.8226, 0.6096, 0.0291], ["O", 0.3455, 0.3198, 0.0873], ["Er", 0.4878, 0.2267, 0.6838], ["Er", 0.642, 0.5627, 0.2231], ["Hf", 0.1905, 0.1428, 0.7583], ["Er", 0.0163, 0.5522, 0.9656], ["O", 0.5267, 0.0372, 0.7631], ["Er", 0.5056, 0.9129, 0.1879], ["O", 0.7583, 0.5144, 0.542], ["O", 0.1629, 0.5433, 0.7952], ["O", 0.3415, 0.221, 0.833], ["O", 0.2611, 0.502, 0.3156], ["Er", 0.7513, 0.0803, 0.4121], ["O", 0.2765, 0.765, 0.8637], ["Er", 0.9147, 0.5315, 0.392], ["O", 0.8877, 0.1112, 0.2524]]}, "run_times": ["r²SCAN and HSE06 on the channel's crystal in our DFT code (8 atoms): 9 s on 16 vCPUs (AMD EPYC).", "melt, quench and vibrations of the glass with PET-MAD, 6 runs (98 atoms): 1,581 to 2,340 s each on 4 vCPUs (AMD EPYC).", "r²SCAN relaxation of the glass in our DFT code, 6 runs (98 atoms): 238 to 460 s each on 16 vCPUs (AMD EPYC, Intel Xeon).", "levels of the glass in our DFT code, once with HSE06 and twice with dielectric-dependent PBE0, 6 runs (98 atoms): 352 to 919 s each on 16 vCPUs (AMD EPYC, Intel Xeon).", "melt and quench of the insulator on the channel with PET-MAD, 10 runs (227 atoms): 601 to 1,592 s each on 16 vCPUs (AMD EPYC, Intel Xeon).", "r²SCAN relaxation of the stack in our DFT code, 10 runs (227 atoms): 110 to 354 s each on 16 vCPUs (AMD EPYC, Intel Xeon)."]}